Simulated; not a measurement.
{"material": "amorphous In₉₁W₉ oxide", "family": "amorphous oxide semiconductors", "design": {"base": "In", "second": "W", "second_percent": 9, "third": null, "third_percent": 0, "fourth": null, "fourth_percent": 0}, "nominal_atomic_percent": {"In": 34.54, "O": 62.05, "W": 3.42}, "method": "The learned potential PET-MAD-S 1.6 cooled 6 melts of about 98 atoms (starting temperature 3000 to 3800 K) at 66 to 84 K/ps, with its pressure corrected to DFT's, to 45% of their starting temperature, and then to 300 K in a few ps. r²SCAN+rVV10 then relaxed each glass's atoms and volume at 0 K. Springs kept the hot anions from pairing. So fast a quench leaves more disorder than a real glass has, and the composition may really crystallise or unmix. VASP then calculated the cells in r²SCAN+rVV10 at one k-point, without spin. A cell counts as relaxed if no force is over 0.15 eV/Å. A learned potential proposes how the ions follow a strain or a field, and directions in which it slides are pinned. That can leave one cell's modulus a fifth too high. The moduli are Voigt's averages, an upper bound. Neighbours are counted within 1.32 times the cation's usual distance to its three nearest anions, and their means are over the cations. The mean bond length averages each kind of bond's median. The formation energy is from the elements' crystals and molecules, whose runs had their own cutoff and k-meshes, with no correction. The electrons' responses are plain r²SCAN's. ε∞ is from our DFT code, by perturbation theory on a 3×3×3 mesh, with the cells as VASP had relaxed them. The ions' part of κ is VASP's, with Born charges from a finite field at one k-point. The spectrum is VASP's, of independent electrons on a 3×3×3 mesh, with the empty bands raised by HSE06's shift. Tauc's line is fitted where α is 30,000 to 200,000 per cm, and no gap is given where it ends well below the cells' lowest transitions. The index is at 633 nm, from our DFT code's ε∞, with that spectrum's dispersion.", "check_against_measurements": {"summary": "Against measurements on dense films and bulk glasses of oxides and oxynitrides, this method's mean error, and its root-mean-square error in a change, were: density 1% low and 5% (45 cases); Young's modulus 18% low and 21% (29 cases); index 1% high and 3% (34 cases); dielectric constant κ 3% low and 37% (76 cases); Tauc gap 13% low and 23% (31 cases, and 1 with no value). Over amorphous materials of all sorts, they were 1% high and 2% for 50 bond lengths, and 1% high and 13% for 53 coordination numbers. No formation energy or thermal conductivity was compared. Those cases had ε∞ from VASP's finite field at one k-point, so the index and κ with our DFT code's ε∞ haven't been compared with measurements.", "properties": {"density": {"bar": "met", "least_change_taken_as_resolved": "12%"}, "Young's modulus": {"bar": "missed, with an error in a change of 21% (23% among films), against a bar of 11% and 64% for predicting no change", "least_change_taken_as_resolved": "26%"}, "refractive index": {"bar": "missed, with an error in a change of 4.1% among films, against a bar of 3.5% and 19% for predicting no change", "least_change_taken_as_resolved": "7%"}, "dielectric constant κ": {"bar": "missed, with an error in a change of 37% (45% among films), against a bar of 15% and 90% for predicting no change", "least_change_taken_as_resolved": "57%"}, "mean bond length": {"bar": "missed, with an error in a change of 2.7% among films, against a bar of 2% and 22% for predicting no change", "least_change_taken_as_resolved": "4%"}, "mean coordination number": {"bar": "missed, with an error in a change of 13% (15% among films), against a bar of 10% and 69% for predicting no change", "least_change_taken_as_resolved": "17%"}}}, "density_g_per_cm3": {"mean": 7.01, "standard_error": 0.036, "cells": 6}, "youngs_modulus_gpa": {"mean": 105.482, "standard_error": 2.987, "cells": 6}, "refractive_index": {"mean": 2.189, "standard_error": 0.013, "cells": 4}, "static_dielectric_constant": {"mean": 17.678, "standard_error": 0.939, "cells": 4}, "tauc_gap_ev": {"mean": 2.618, "standard_error": 0.036, "cells": 4}, "mean_coordination": {"mean": 5.661, "standard_error": 0.047, "cells": 6}, "mean_bond_length_angstrom": {"mean": 2.131, "standard_error": 0.005, "cells": 6}, "formation_energy_ev_per_atom": {"mean": -1.848, "standard_error": 0.005, "cells": 6}, "reuss_lower_bound_on_youngs_modulus_gpa": 94.91, "neighbours": {"In": {"O": {"number": 5.676, "median_distance_angstrom": 2.155}}, "O": {"In": {"number": 3.164, "median_distance_angstrom": 2.155}, "W": {"number": 0.301, "median_distance_angstrom": 1.884}}, "W": {"O": {"number": 5.5, "median_distance_angstrom": 1.884}}}, "spectrum": {"note": "Near and below the gap it includes the defect states that so fast a quench leaves.", "photon_energy_ev": [1.6, 2.1, 2.6, 3.1, 3.6, 4.1, 4.6, 5.1, 5.6], "epsilon_2": [0.0, 0.0, 0.06, 0.273, 0.774, 1.278, 1.898, 2.453, 2.862]}, "notes_on_the_results": {"remarks": ["HSE06's highest filled and lowest empty levels at Γ, which may be a defect's, lie 2.43, 2.52, 2.45, 2.56 eV apart in the cells. It puts the six levels on each side of the gap 1.05 eV further apart, on average, than r²SCAN does.", "Tauc's line is fitted to the cells' mean r²SCAN spectrum of independent electrons, raised by that much, where α is 30,000 to 200,000 cm⁻¹. α first reaches 10,000 cm⁻¹ at 2.95 eV and 100,000 cm⁻¹ at 4.05 eV.", "The cells' own indices are 2.167, 2.169, 2.201, 2.220, and those cells' mean density is 6.999 g/cm³."]}, "run_times": ["melt and quench on the learned potential PET-MAD-S 1.6, 2 runs (97 to 101 atoms): 2,537 to 6,902 s each on 16 vCPUs (AMD EPYC, Intel Xeon).", "melt and quench on the learned potential PET-MAD-S 1.6 (97 atoms): 5,518 s on 4 vCPUs (Intel Xeon).", "r²SCAN response to a field in our DFT code, 4 runs (97 to 101 atoms): 29 to 45 s each on one H100."]}